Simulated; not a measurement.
{"formula": "La3Cu3Au2", "space_group": "Cmcm", "property": "orbital make-up of the electronic states", "method": {"name": "r²SCAN, with Löwdin's projections of the states", "program": "our DFT code", "known_error": "In our tests on 61 crystals, our DFT code and VASP agreed within 0.05 eV on a centre and 1 point on a share nine times in ten, but another choice of orbitals often changes a share by 10 to 60% of itself, and typically moves a centre by 0.1 eV, or by 0.3 for an early metal's d and 0.7 for a metal's p."}, "notes": ["Our DFT code projects the states on free atoms' orbitals, made orthogonal by Löwdin's method, and our own script averages over energy, so counts and shares are approximate.", "A shell's centre is the mean energy of the middle 80% of its filled states, over all its element's atoms, and its marks are the means around their 10% and 90% points. Its count includes its share of the bonds, so a formally empty shell has one too.", "Energies are from the Fermi level, and states are counted down to −12 eV, or −17 for La 5d. A shell may have gaps between its marks, so its centre is a mean and needn't be a level. Weight in a distant band can pull a mark far out, and the centre too.", "Densities of states are of both spins, and are converged to about 5%, except beside narrow peaks and in dips. Those at the Fermi level are averaged over about 0.1 eV, so beside a steep edge they take in its tail.", "The rest of the states lies in shells that aren't named, such as most elements' outer s, or in no orbital, as between the atoms. Most metals' empty p shells aren't projected on, so their neighbours' counts and shares take in part of that weight.", "The d shell of La is wide enough to take in part of the neighbours' states, so its weight in the filled states and at the Fermi level can be too high.", "The f shell of La is empty in the free atom, so its count is mixed in from other states, and its weight in the filled states and at the Fermi level depends much on the projection.", "These states are calculated without spin–orbit coupling, which would split Au 5d."], "values": {"filled_shells": {"La 5d": {"electrons_per_atom": 2.3, "centre_eV": -2.22, "lower_mark_eV": -5.5, "upper_mark_eV": -0.2}, "La 4f": {"electrons_per_atom": 0.2, "centre_eV": -2.1, "lower_mark_eV": -5.3, "upper_mark_eV": -0.1}, "Cu 3d": {"electrons_per_atom": 9.7, "centre_eV": -2.93, "lower_mark_eV": -3.8, "upper_mark_eV": -2.4}, "Au 5d": {"electrons_per_atom": 9.6, "centre_eV": -5.26, "lower_mark_eV": -5.8, "upper_mark_eV": -3.9}}, "states_at_the_fermi_level_per_eV_per_atom": 0.73, "mean_states_per_eV_per_atom_in_ranges_from_the_fermi_level": {"−1.5 to 0 eV": 0.46, "−0.3 to 0 eV": 0.74, "0 to 0.3 eV": 0.64, "0 to 1.5 eV": 0.95}, "shares_at_the_fermi_level_percent": {"La 5d": 60, "La 4f": 6, "Cu 3d": 4, "Au 5d": 2, "the rest": 27}, "states_at_the_fermi_level_per_eV_per_atom_of_its_element": {"La 5d": 1.18, "La 4f": 0.12, "Cu 3d": 0.073, "Au 5d": 0.062}}, "structure": {"cell": {"a": 4.425, "b": 10.763, "c": 15.682}, "sites": [["La", "4c", 0, 0.1152, 0.25], ["La", "8f", 0, 0.3867, 0.092], ["Cu", "4c", 0, 0.8291, 0.25], ["Cu", "8f", 0, 0.0903, 0.0469], ["Au", "8f", 0, 0.318, 0.612]], "relaxed_in": "r²SCAN", "starting_structure": "a calculated one from the Alexandria database"}, "ground_state": {"method": "r²SCAN", "program": "our DFT code", "energy_above_hull_meV_per_atom": 48, "magnetic_order": "none"}, "notes_on_the_results": {"notes": ["Within 1.5 eV of the Fermi level the density of states, per eV and atom and averaged over about 0.1 eV, is highest (1.32) at +0.85 eV. Within 1.5 eV of the Fermi level it is lowest (0.23) at −1.25 eV."]}, "run_times": {"this_property": ["Our DFT code, r²SCAN single point with density of states (16 atoms, 243 k-points, 1,280-point k-mesh for the density of states): 2.5 min on 16 vCPUs (Intel Xeon)."]}}